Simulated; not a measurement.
{"formula": "As2S5", "space_group": "C2/c", "property": "lattice thermal conductivity", "of": {"temperature_K": 300}, "method": {"name": "the phonons' Boltzmann equation with three-phonon, four-phonon and isotope scattering, and wave-like tunnelling between branches, on forces from r²SCAN+rVV10", "program": "The DFT code, phono3py 4.13 and FourPhonon 1.3, with our own scripts for the force constants", "known_error": "In our test of r²SCAN+rVV10 near 300 K on 14 crystals of layers or chains, and none of molecules, it was typically a factor of 1.4 from the measured value, and mostly too high."}, "notes": ["The conductivity is a mean over directions, for the perfect lattice as it is at 0 K, whether or not that survives to this temperature.", "The force constants were fitted to the forces in 100 randomly displaced supercells, with Born charges found by perturbation theory with r²SCAN.", "The strongest bonds set the cubic forces' share, which says little of a loosely held atom.", "The carriers' medians are weighted by the heat that each mode carries, and that of the free path needn't be the product of the other two. These medians follow whichever modes still carry the heat, so more scattering can raise them.", "Branches are counted from the lowest at each wavevector.", "The phonons' mesh has 630 wavevectors, and a listed mode's share of the heat is that of all its equivalent wavevectors together. The modes nearest Γ also stand for the longer waves that the mesh misses, so their shares, and those of the lowest frequencies, depend on the mesh. The four-phonon rates are sampled at random, so the lifetime and share of a mode that is scattered mostly that way can be far off.", "Tunnelling between branches is in the conductivity, and is left out of the shares of the heat and of the medians.", "The grains' walls are taken to scatter every phonon.", "An element's sites are numbered in the order in which the structure lists them.", "Wavevectors q are in the reciprocal axes of the conventional cell.", "The remaining notes are on the crystal's structure and ground state.", "The gap in r²SCAN+rVV10 is typically 20 to 30% too narrow, by our tests."], "caution": "Some of these results are doubtful; see the notes after them.", "values": {"conductivity_W_per_m_K": 0.93, "conductivity_by_axis_W_per_m_K": {"a": null, "b": null, "c": 2.1}, "principal_conductivities_W_per_m_K": [null, null, 2.1], "isotopically_pure_conductivity_W_per_m_K": 0.93, "conductivity_in_100_nm_grains_W_per_m_K": 0.85, "frequency_below_which_heat_is_carried_in_100_nm_grains_cm-1": {"50%": 59, "90%": 189}, "percent_of_heat_by_the_lowest_three_branches_in_100_nm_grains": 42, "lattice_thermal_diffusivity_mm2_per_s": 0.63, "isochoric_heat_capacity_MJ_per_m3_K": 1.48, "heat_carriers": {"median_free_path_nm": 3.6, "median_speed_km_per_s": 1.7, "median_lifetime_ps": 2.1, "percent_of_heat_capacity_that_carries_half_the_heat": 4.2}, "frequency_below_which_heat_is_carried_cm-1": {"50%": 50, "90%": 177}, "percent_of_heat_by_frequency_cm-1": {"0 to 50": 50, "50 to 100": 14, "100 to 150": 17, "150 to 200": 12, "200 to 250": 1, "250 to 300": 1, "over 300": 5}, "percent_of_heat_by_branch": {"1": 12, "2": 16, "3": 19, "4": 3, "5": 4, "6": 1, "7 to 42": 44}, "modes_that_carry_the_most_heat": [{"branch": 3, "at": "q = (1/5, 0, −1/9)", "equivalent_wavevectors": 2, "frequency_cm-1": 29, "speed_km_per_s": 4.1, "lifetime_ps": 13, "percent_of_heat": 2.1}, {"branch": 3, "at": "q = (0, 1/7, 1/9)", "equivalent_wavevectors": 4, "frequency_cm-1": 30, "speed_km_per_s": 4.0, "lifetime_ps": 7.9, "percent_of_heat": 2.0}, {"branch": 3, "at": "q = (0, 0, 1/9)", "equivalent_wavevectors": 2, "frequency_cm-1": 29, "speed_km_per_s": 4.3, "lifetime_ps": 11, "percent_of_heat": 2.0}, {"branch": 3, "at": "q = (1/5, 0, 0)", "equivalent_wavevectors": 2, "frequency_cm-1": 16, "speed_km_per_s": 3.3, "lifetime_ps": 22, "percent_of_heat": 1.9}, {"branch": 3, "at": "q = (1/5, 1/7, −1/9)", "equivalent_wavevectors": 4, "frequency_cm-1": 30, "speed_km_per_s": 3.7, "lifetime_ps": 7.4, "percent_of_heat": 1.6}, {"branch": 3, "at": "q = (0, 1/7, 0)", "equivalent_wavevectors": 2, "frequency_cm-1": 13, "speed_km_per_s": 2.4, "lifetime_ps": 26, "percent_of_heat": 1.4}, {"branch": 3, "at": "q = (1/5, 1/7, 0)", "equivalent_wavevectors": 4, "frequency_cm-1": 21, "speed_km_per_s": 2.7, "lifetime_ps": 8.7, "percent_of_heat": 1.0}, {"branch": 2, "at": "q = (1/5, 0, −1/9)", "equivalent_wavevectors": 2, "frequency_cm-1": 16, "speed_km_per_s": 2.5, "lifetime_ps": 15, "percent_of_heat": 0.9}], "heat_capacity_weighted_anharmonic_linewidth_percent_of_frequency": 4.4, "that_linewidth_without_four_phonon_scattering_percent": 2.9, "cubic_forces_at_classical_thermal_displacements_percent_of_harmonic": 17, "four_phonon_percent_of_heat_carrying_phonons_scattering": 17, "tunnelling_percent_of_conductivity": 17}, "structure": {"cell": {"a": 14.224, "b": 8.616, "c": 6.201, "beta": 112.05}, "sites": [["As", "8f", 0.1263, 0.0888, 0.2716], ["S", "4e", 0, 0.9137, 0.25], ["S", "8f", 0.0399, 0.4197, 0.4195], ["S", "8f", 0.223, 0.077, 0.665]], "relaxed_in": "r²SCAN+rVV10", "starting_structure": "a calculated one from the Open Quantum Materials Database"}, "ground_state": {"method": "r²SCAN+rVV10", "program": "dft", "energy_above_hull_meV_per_atom": 67, "magnetic_order": "none"}, "notes_on_the_results": {"notes": ["The direction of the lowest principal value lies along b.", "The lowest value by direction isn't settled, since much of it is tunnelling between modes, which this method overestimates across weakly bound layers or chains. So only the highest counts as a value. The middle principal value, 0.42, may be too high, since 26% of it is tunnelling between modes, which this method overestimates across weakly bound chains or molecules.", "The conductivity would be 22% higher without four-phonon scattering, and 4% lower in the relaxation-time approximation.", "Our own correction for the longest sound waves, which phono3py's mesh samples poorly, gives 7% of the conductivity.", "Tunnelling isn't calculated again for the mean values without four-phonon scattering, with one isotope of each element and in grains, but is held at 0.16 W/(m K).", "By the fitted force constants, the lowest optical mode at Γ is 38 cm⁻¹, with 66% of its kinetic energy on S (33% on S3 and 32% on S2) and 34% on As; and the lowest mode of the waves that double the cell, at the zone-boundary point q = (1, 0, 0), is 16 cm⁻¹, moving the atoms mostly along c, with 58% of its kinetic energy on As and 42% on S (24% on S3 and 11% on S1). Under 40 cm⁻¹ the fit can be off by tens of cm⁻¹, and can hide a weak instability.", "At 300 K its phonons are strongly damped. Heat then also shifts their frequencies, which is left out, and can change the value by a third or more.", "A separate calculation of its harmonic spectrum, by frozen waves, found no imaginary mode at its own wavevectors."]}, "run_times": {"this_property": ["Drawing of randomly displaced supercells: 1 s on 4 vCPUs (Intel Xeon).", "r²SCAN+rVV10 single point, 104 runs: from 6 s (56 atoms, 4 k-points) to 33 s (70 atoms, 12 k-points) on 16 vCPUs (AMD EPYC), summing to 25 min.", "r²SCAN DFPT permittivity and Born charges with their ground state (14 atoms, 50 k-points, further k-points of its own for the field's response): 57 s on 16 vCPUs (AMD EPYC).", "phono3py and FourPhonon, phonon Boltzmann transport with three-phonon scattering and randomly sampled four-phonon processes, after a fit of force constants to given forces (14 atoms, 630 three-phonon q-points): 6.0 min on 16 vCPUs (Intel Xeon).", "Together these used 8.5 vCPU-hours."]}}